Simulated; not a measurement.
{"material": "Pm-3m MgAg(110) on I4/mcm CuAl₂(101)", "family": "joints between two conductors", "design": {"substrate": "CuAl2", "film": "MgAg", "fit": 1}, "method": "One abrupt interface between two stoichiometric slabs in vacuum, at 0 K, with the film strained to the substrate. Indices are on the axes of each space group's standard setting. Each crystal was relaxed beforehand in r²SCAN+rVV10 in VASP. The learned potential PET-MAD ranked its faces and endings, and with D3 chose the arrangement, and but for magnetic metals and some other magnets set the film's thinning and inner displacements and each slab's far face, which DFT holds as they are. r²SCAN+rVV10 in our DFT code (PAW, 480 eV, dipole correction) relaxed up to 6 Å on each side of the interface, and the same atoms of each slab alone, for up to three pairs of endings. The values are those of the pair with the highest work of separation less the cost of its two cuts, which is the potential's less what the bare slabs gain in DFT.", "check_against_measurements": {"summary": "The works were compared with published values for 30 pairs. The 6 pairs of solid elements, whose values rest on estimated surface energies, were 0.27 J/m² off (root mean square), but the 24 of a metal on a carbide, nitride or boride, mostly measured as liquid drops and then raised by 28% (the median by which the solid metals' calculated surface energies exceed their liquids' measured surface tensions), were 1.3 J/m² too high on average, and their differences hardly beat predicting none (1.15 against 1.26 J/m²). The work functions of 41 faces, nearly all of elements, were 0.31 eV off, and 0.11 eV too low on average. Works between other compounds, and the distance, are unchecked. About a fifth of the library was added after this comparison: most of its magnets, ordered alloys and semimetals, every crystal of over 24 atoms, and those with Pr, Nd or a noble gas.", "properties": {"work of separation": {"bar": "missed, with an error in a change of 1.18 J/m², against a bar of 0.45 and 1.44 for predicting no change", "least_change_taken_as_resolved": "1.45 J/m²"}, "contact potential": {"bar": "missed, with an error in a change of 0.41 eV, against a bar of 0.30 and 0.82 for predicting no change", "least_change_taken_as_resolved": "0.45 eV"}}}, "warnings": ["Nothing tests how far the two crystals would react in time, or whether this interface could be grown. Other faces, endings or oxygen contents can give very different values."], "substrate": {"formula": "CuAl2", "space_group": "I4/mcm", "lattice_lengths_A": [5.99, 5.99, 4.791], "face": "(101)", "cells_in_the_ending": 1, "outer_planes_before_relaxing": "Al, Cu at 0.3 Å, Al at 0.7 Å, Al at 1.9 Å", "on_the_relaxed_bare_face": "each element's outermost atom lies at a depth of 0.0 Å for Al and 0.3 Å for Cu", "bare_work_function_eV": 4.67}, "film": {"formula": "MgAg", "space_group": "Pm-3m", "lattice_lengths_A": [3.286, 3.286, 3.286], "face": "(110)", "cells_in_the_ending": 1, "outer_planes_before_relaxing": "MgAg, MgAg at 2.3 Å", "on_the_relaxed_bare_face": "each element's outermost atom lies at a depth of 0.0 Å for Mg and 0.2 Å for Ag", "note": "The lattice lengths are the unstrained crystal's, and the bare levels the strained film's.", "bare_work_function_eV": 4.18}, "fit": "9 cells of MgAg(110) on 6 of CuAl₂(101), with [001] along [1-1-1], in 137.8 Å² and 216 atoms; the film is strained by +1.9% and −1.6% in the plane and +0.5% along its normal", "values": {"work_of_separation_J_per_m2": 2.06, "shortest_distance_across_A": 2.51, "contact_potential_eV": -0.49}, "standard_errors": {}, "definitions": {"work_of_separation_J_per_m2": "The energy to part the interface into two relaxed slabs, with the film still strained.", "shortest_distance_across_A": "The shortest distance between an atom of the substrate and one of the film.", "contact_potential_eV": "The film's work function less the substrate's, on the bare faces that join."}, "search": ["the learned potential PET-MAD, with D3's dispersion, relaxed 32 placings, and has a work of separation of 2.36 J/m² for this one", "CuAl₂ ends, before relaxing and in one cell of its face, in Al, Cu at 0.3 Å, Al at 0.7 Å, Al at 1.9 Å", "MgAg ends, before relaxing and in one cell of its face, in MgAg, MgAg at 2.3 Å"], "other_endings": [], "bonding": "shortest distance across 2.51 Å (Ag–Al, the film's atom first); contacts within 1.17 times their covalent radii and 0.7 Å of both atoms' shortest: Ag–Al 8.0 per nm² at 2.51–2.98 Å, Ag–Cu 5.8 per nm² at 2.63–3.17 Å, Mg–Cu 5.8 per nm² at 2.63–3.17 Å, Mg–Al 8.0 per nm² at 2.92–3.03 Å", "structure": {"cell_A": [[9.732, 0.0, 0.0], [3.538, 14.163, 0.0], [0.0, 0.0, 38.4]], "symbols": "Al Cu Al Al Cu Al Al Cu Al Al Cu Al Al Cu Al Al Cu Al Al Cu Al Al Cu Al Al Cu Al Al Cu Al Al Cu Al Al Cu Al Al Cu Al Al Cu Al Al Cu Al Al Cu Al Al Cu Al Al Cu Al Al Cu Al Al Cu Al Al Cu Al Al Cu Al Al Cu Al Al Cu Al Al Cu Al Al Cu Al Al Cu Al Al Cu Al Al Cu Al Al Cu Al Al Cu Al Al Cu Al Al Cu Al Al Cu Al Al Cu Al Al Cu Al Al Cu Al Al Cu Al Al Cu Al Al Cu Al Al Cu Al Al Cu Al Mg Ag Mg Ag Mg Ag Mg Ag Mg Ag Mg Ag Mg Ag Mg Ag Mg Ag Mg Ag Mg Ag Mg Ag Mg Ag Mg Ag Mg Ag Mg Ag Mg Ag Mg Ag Mg Ag Mg Ag Mg Ag Mg Ag Mg Ag Mg Ag Mg Ag Mg Ag Mg Ag Mg Ag Mg Ag Mg Ag Mg Ag Mg Ag Mg Ag Mg Ag Mg Ag Mg Ag Mg Ag Mg Ag Mg Ag Mg Ag Mg Ag Mg Ag Mg Ag Mg Ag Mg Ag", "substrate_atoms": 126, "positions_from_the_learned_potential_A": [[2.14, 3.75, 7.66], [1.77, 1.37, 7.86], [4.23, 1.98, 8.24], [4.15, 4.46, 9.42], [0.52, 0.36, 9.78], [1.7, 2.56, 10.14], [4.08, 1.95, 11.29], [5.33, 4.16, 11.65], [1.73, 0.11, 11.98], [1.69, 2.53, 13.16], [4.13, 3.22, 13.5], [4.21, 0.7, 13.84], [1.69, 0.1, 15.01], [2.93, 2.3, 15.37], [5.36, 2.95, 15.7], [4.18, 0.68, 16.89], [1.68, 1.37, 17.21], [2.91, 3.58, 17.61], [5.31, 2.94, 18.66], [0.46, 0.31, 19.11], [2.91, 1.1, 19.27], [3.32, 8.47, 7.66], [2.95, 6.09, 7.86], [5.41, 6.7, 8.24], [5.33, 9.18, 9.42], [1.69, 5.09, 9.78], [2.88, 7.28, 10.14], [5.26, 6.67, 11.29], [6.51, 8.88, 11.65], [2.9, 4.83, 11.98], [2.87, 7.25, 13.16], [5.31, 7.94, 13.5], [5.39, 5.42, 13.84], [2.86, 4.81, 15.03], [4.11, 7.0, 15.36], [6.54, 7.68, 15.71], [5.37, 5.37, 16.85], [2.9, 6.07, 17.23], [4.25, 8.24, 17.59], [6.59, 7.59, 18.83], [1.64, 5.22, 19.2], [4.23, 5.81, 19.27], [4.5, 13.19, 7.66], [4.13, 10.81, 7.86], [6.59, 11.42, 8.24], [6.51, 13.9, 9.42], [2.87, 9.81, 9.78], [4.06, 12.0, 10.14], [6.44, 11.39, 11.29], [7.69, 13.6, 11.65], [4.08, 9.55, 11.98], [4.05, 11.97, 13.16], [6.49, 12.67, 13.5], [6.57, 10.14, 13.84], [4.05, 9.52, 15.01], [5.3, 11.74, 15.36], [7.73, 12.43, 15.72], [6.55, 10.11, 16.85], [4.11, 10.76, 17.19], [5.34, 13.02, 17.55], [7.69, 12.43, 18.78], [2.96, 9.74, 19.14], [5.35, 10.8, 19.31], [7.0, 3.75, 7.66], [6.64, 1.37, 7.86], [9.09, 1.98, 8.24], [9.02, 4.46, 9.42], [5.38, 0.36, 9.78], [6.57, 2.56, 10.14], [8.94, 1.95, 11.29], [10.2, 4.16, 11.65], [6.59, 0.11, 11.98], [6.56, 2.53, 13.16], [8.99, 3.22, 13.5], [9.07, 0.7, 13.84], [6.56, 0.08, 15.04], [7.8, 2.28, 15.36], [10.22, 2.98, 15.71], [9.03, 0.65, 16.86], [6.59, 1.33, 17.23], [7.91, 3.56, 17.56], [10.23, 2.93, 18.85], [5.39, 0.46, 19.2], [7.92, 1.35, 19.3], [8.18, 8.47, 7.66], [7.82, 6.09, 7.86], [10.27, 6.7, 8.24], [10.2, 9.18, 9.42], [6.56, 5.09, 9.78], [7.75, 7.28, 10.14], [10.12, 6.67, 11.29], [11.38, 8.88, 11.65], [7.77, 4.83, 11.98], [7.74, 7.25, 13.16], [10.17, 7.94, 13.5], [10.25, 5.42, 13.84], [7.74, 4.81, 15.01], [8.98, 7.02, 15.36], [11.42, 7.69, 15.7], [10.22, 5.39, 16.89], [7.76, 6.06, 17.2], [8.97, 8.31, 17.56], [11.36, 7.69, 18.67], [6.58, 5.0, 19.13], [8.95, 6.02, 19.3], [9.36, 13.19, 7.66], [9.0, 10.81, 7.86], [11.45, 11.42, 8.24], [11.38, 13.9, 9.42], [7.74, 9.81, 9.78], [8.93, 12.0, 10.14], [11.3, 11.39, 11.29], [12.56, 13.6, 11.65], [8.95, 9.55, 11.98], [8.92, 11.97, 13.16], [11.35, 12.67, 13.5], [11.43, 10.14, 13.84], [8.91, 9.55, 15.02], [10.16, 11.73, 15.37], [12.6, 12.4, 15.7], [11.44, 10.12, 16.85], [8.95, 10.83, 17.24], [10.23, 12.99, 17.66], [12.61, 12.27, 18.75], [7.67, 9.87, 19.11], [10.23, 10.33, 19.27], [8.58, 13.32, 30.74], [10.15, 10.96, 30.54], [8.53, 10.95, 28.31], [10.2, 13.31, 28.38], [8.58, 13.32, 26.03], [10.15, 10.96, 26.03], [8.45, 10.94, 23.8], [10.22, 13.26, 23.69], [8.58, 13.29, 21.44], [10.11, 10.99, 21.7], [8.48, 8.6, 30.74], [10.05, 6.24, 30.54], [8.43, 6.23, 28.31], [10.1, 8.59, 28.38], [8.48, 8.6, 26.03], [10.05, 6.24, 26.03], [8.44, 6.23, 23.73], [10.07, 8.6, 23.68], [8.55, 8.58, 21.24], [10.18, 6.24, 21.51], [8.38, 3.88, 30.74], [9.95, 1.52, 30.54], [8.33, 1.51, 28.31], [10.0, 3.87, 28.38], [8.38, 3.88, 26.03], [9.95, 1.52, 26.03], [8.33, 1.49, 23.73], [9.97, 3.84, 23.58], [8.32, 3.85, 21.19], [9.87, 1.57, 21.39], [11.82, 13.32, 30.74], [3.66, 10.96, 30.54], [11.77, 10.95, 28.31], [3.71, 13.31, 28.38], [11.82, 13.32, 26.03], [3.66, 10.96, 26.03], [11.83, 10.93, 23.78], [3.72, 13.3, 23.59], [11.76, 13.34, 21.3], [3.66, 11.02, 21.39], [11.72, 8.6, 30.74], [3.56, 6.24, 30.54], [1.94, 6.23, 28.31], [3.61, 8.59, 28.38], [11.72, 8.6, 26.03], [3.56, 6.24, 26.03], [1.91, 6.22, 23.84], [3.64, 8.55, 23.66], [11.71, 8.68, 21.41], [3.35, 6.21, 21.59], [1.89, 3.88, 30.74], [3.47, 1.52, 30.54], [1.84, 1.51, 28.31], [3.51, 3.87, 28.38], [1.89, 3.88, 26.03], [3.46, 1.52, 26.03], [1.82, 1.51, 23.71], [3.52, 3.86, 23.68], [1.97, 3.75, 21.32], [3.67, 1.56, 21.61], [5.33, 13.32, 30.74], [6.91, 10.96, 30.54], [5.28, 10.95, 28.31], [6.95, 13.31, 28.38], [5.33, 13.32, 26.03], [6.9, 10.96, 26.03], [5.28, 10.93, 23.71], [6.89, 13.31, 23.65], [5.32, 13.33, 21.22], [6.92, 11.0, 21.41], [5.23, 8.6, 30.74], [6.81, 6.24, 30.54], [5.19, 6.23, 28.31], [6.86, 8.59, 28.38], [5.23, 8.6, 26.03], [6.81, 6.24, 26.03], [5.21, 6.22, 23.7], [6.83, 8.57, 23.54], [5.1, 8.51, 21.19], [6.93, 6.33, 21.38], [5.14, 3.88, 30.74], [6.71, 1.52, 30.54], [5.09, 1.51, 28.31], [6.76, 3.87, 28.38], [5.14, 3.88, 26.03], [6.71, 1.52, 26.03], [5.13, 1.5, 23.85], [6.8, 3.86, 23.65], [5.18, 4.01, 21.39], [6.59, 1.53, 21.49]], "relaxed_positions_A": [[2.14, 3.75, 7.66], [1.77, 1.37, 7.86], [4.23, 1.98, 8.24], [4.15, 4.46, 9.42], [0.52, 0.36, 9.78], [1.7, 2.56, 10.14], [4.08, 1.95, 11.29], [5.33, 4.16, 11.65], [1.73, 0.11, 11.98], [1.69, 2.53, 13.16], [4.13, 3.22, 13.5], [4.21, 0.7, 13.84], [1.69, 0.11, 15.0], [2.94, 2.31, 15.36], [5.37, 2.99, 15.7], [4.19, 0.7, 16.89], [1.7, 1.38, 17.19], [2.93, 3.6, 17.61], [5.32, 2.96, 18.61], [0.48, 0.33, 19.11], [2.92, 1.19, 19.27], [3.32, 8.47, 7.66], [2.95, 6.09, 7.86], [5.41, 6.7, 8.24], [5.33, 9.18, 9.42], [1.69, 5.09, 9.78], [2.88, 7.28, 10.14], [5.26, 6.67, 11.29], [6.51, 8.88, 11.65], [2.9, 4.83, 11.98], [2.87, 7.25, 13.16], [5.31, 7.94, 13.5], [5.39, 5.42, 13.84], [2.86, 4.83, 15.02], [4.11, 7.01, 15.35], [6.54, 7.71, 15.71], [5.39, 5.39, 16.86], [2.93, 6.09, 17.23], [4.27, 8.27, 17.57], [6.59, 7.61, 18.78], [1.68, 5.25, 19.21], [4.28, 5.89, 19.28], [4.5, 13.19, 7.66], [4.13, 10.81, 7.86], [6.59, 11.42, 8.24], [6.51, 13.9, 9.42], [2.87, 9.81, 9.78], [4.06, 12.0, 10.14], [6.44, 11.39, 11.29], [7.69, 13.6, 11.65], [4.08, 9.55, 11.98], [4.05, 11.97, 13.16], [6.49, 12.67, 13.5], [6.57, 10.14, 13.84], [4.06, 9.54, 15.0], [5.3, 11.76, 15.35], [7.73, 12.44, 15.72], [6.55, 10.13, 16.87], [4.12, 10.77, 17.19], [5.36, 13.05, 17.54], [7.71, 12.45, 18.73], [2.98, 9.77, 19.15], [5.37, 10.87, 19.31], [7.0, 3.75, 7.66], [6.64, 1.37, 7.86], [9.09, 1.98, 8.24], [9.02, 4.46, 9.42], [5.38, 0.36, 9.78], [6.57, 2.56, 10.14], [8.94, 1.95, 11.29], [10.2, 4.16, 11.65], [6.59, 0.11, 11.98], [6.56, 2.53, 13.16], [8.99, 3.22, 13.5], [9.07, 0.7, 13.84], [6.56, 0.1, 15.03], [7.8, 2.31, 15.35], [10.22, 3.0, 15.72], [9.04, 0.67, 16.88], [6.61, 1.35, 17.23], [7.93, 3.58, 17.55], [10.25, 2.96, 18.81], [5.4, 0.47, 19.2], [7.94, 1.38, 19.31], [8.18, 8.47, 7.66], [7.82, 6.09, 7.86], [10.27, 6.7, 8.24], [10.2, 9.18, 9.42], [6.56, 5.09, 9.78], [7.75, 7.28, 10.14], [10.12, 6.67, 11.29], [11.38, 8.88, 11.65], [7.77, 4.83, 11.98], [7.74, 7.25, 13.16], [10.17, 7.94, 13.5], [10.25, 5.42, 13.84], [7.74, 4.83, 15.0], [8.99, 7.04, 15.36], [11.42, 7.72, 15.7], [10.23, 5.43, 16.92], [7.77, 6.07, 17.19], [8.99, 8.32, 17.56], [11.38, 7.71, 18.62], [6.6, 5.0, 19.14], [8.97, 6.08, 19.31], [9.36, 13.19, 7.66], [9.0, 10.81, 7.86], [11.45, 11.42, 8.24], [11.38, 13.9, 9.42], [7.74, 9.81, 9.78], [8.93, 12.0, 10.14], [11.3, 11.39, 11.29], [12.56, 13.6, 11.65], [8.95, 9.55, 11.98], [8.92, 11.97, 13.16], [11.35, 12.67, 13.5], [11.43, 10.14, 13.84], [8.91, 9.56, 15.01], [10.16, 11.74, 15.36], [12.6, 12.44, 15.71], [11.45, 10.15, 16.85], [8.97, 10.83, 17.23], [10.24, 13.01, 17.64], [12.6, 12.31, 18.67], [7.69, 9.89, 19.12], [10.25, 10.3, 19.27], [8.58, 13.3, 30.78], [10.15, 10.94, 30.59], [8.53, 10.94, 28.35], [10.2, 13.3, 28.43], [8.58, 13.3, 26.08], [10.15, 10.94, 26.08], [8.45, 10.93, 23.83], [10.23, 13.25, 23.69], [8.6, 13.25, 21.42], [10.11, 10.93, 21.72], [8.48, 8.58, 30.78], [10.05, 6.22, 30.59], [8.43, 6.22, 28.35], [10.1, 8.58, 28.43], [8.48, 8.58, 26.08], [10.05, 6.22, 26.08], [8.42, 6.22, 23.76], [10.08, 8.59, 23.69], [8.54, 8.58, 21.26], [10.17, 6.2, 21.55], [8.38, 3.86, 30.78], [9.96, 1.5, 30.59], [8.33, 1.5, 28.35], [10.0, 3.86, 28.43], [8.38, 3.86, 26.08], [9.95, 1.5, 26.08], [8.34, 1.48, 23.75], [9.96, 3.84, 23.6], [8.32, 3.85, 21.2], [9.88, 1.56, 21.41], [11.82, 13.3, 30.78], [3.66, 10.94, 30.59], [11.77, 10.94, 28.35], [3.71, 13.3, 28.43], [11.82, 13.3, 26.08], [3.66, 10.94, 26.08], [11.84, 10.92, 23.8], [3.72, 13.29, 23.6], [11.78, 13.31, 21.3], [3.69, 11.0, 21.42], [11.72, 8.58, 30.78], [3.57, 6.22, 30.59], [1.94, 6.22, 28.35], [3.61, 8.58, 28.43], [11.72, 8.58, 26.08], [3.56, 6.22, 26.08], [1.91, 6.2, 23.88], [3.65, 8.54, 23.67], [11.73, 8.64, 21.41], [3.34, 6.16, 21.6], [1.89, 3.86, 30.78], [3.47, 1.5, 30.59], [1.85, 1.5, 28.35], [3.52, 3.86, 28.43], [1.89, 3.86, 26.08], [3.47, 1.5, 26.08], [1.81, 1.5, 23.75], [3.53, 3.84, 23.68], [1.95, 3.72, 21.33], [3.67, 1.52, 21.64], [5.33, 13.3, 30.78], [6.91, 10.94, 30.59], [5.29, 10.94, 28.35], [6.96, 13.3, 28.43], [5.33, 13.3, 26.08], [6.91, 10.94, 26.08], [5.28, 10.93, 23.74], [6.91, 13.31, 23.66], [5.34, 13.35, 21.23], [6.93, 10.98, 21.45], [5.24, 8.58, 30.78], [6.81, 6.22, 30.59], [5.19, 6.22, 28.35], [6.86, 8.58, 28.43], [5.24, 8.58, 26.08], [6.81, 6.22, 26.08], [5.22, 6.2, 23.72], [6.83, 8.56, 23.55], [5.12, 8.51, 21.19], [6.94, 6.32, 21.39], [5.14, 3.86, 30.78], [6.71, 1.5, 30.59], [5.09, 1.5, 28.35], [6.76, 3.86, 28.43], [5.14, 3.86, 26.08], [6.71, 1.5, 26.08], [5.14, 1.48, 23.88], [6.8, 3.84, 23.66], [5.18, 3.97, 21.38], [6.61, 1.49, 21.51]], "largest_force_eV_per_A": 0.027}, "run_times": ["structure search with the learned potential PET-MAD and D3 (216 atoms): 385 s on 16 vCPUs (AMD EPYC).", "r²SCAN+rVV10 relaxation of a slab in our DFT code, 3 runs (90 to 216 atoms): 102 to 833 s each on 16 vCPUs (AMD EPYC).", "r²SCAN+rVV10 single point of a slab in our DFT code, 3 runs (90 to 216 atoms): 73 to 1,470 s each on 16 vCPUs (AMD EPYC)."]}